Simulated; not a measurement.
{"formula": "LiBiHg2S4", "space_group": "I-42m", "property": "electric field gradients and quadrupole couplings", "method": {"name": "r²SCAN+rVV10", "program": "dft", "known_error": "These runs use's own PAW data, which differ from the ground state's."}, "notes": ["Spin–orbit coupling is left out, which can move the gradients at and beside Bi and Hg. In our tests it moved some heavy elements' by next to nothing, and Bi's in Bi₂Se₃ by over half.", "We haven't compared a gradient at Hg with measurement, so the known error doesn't cover it.", "The remaining notes are on the crystal's structure and ground state.", "Without spin–orbit coupling, the gap in r²SCAN+rVV10 of a compound of Pb, Bi or Po can be far wider than the real one, as it is in PbTe and Bi₂Te₃.", "With spin–orbit coupling a gap in r²SCAN+rVV10 is usually too narrow, so it needn't be nearer the real one than the gap without."], "structure": {"cell": {"a": 5.893, "c": 11.809}, "sites": [["Li", "2a", 0, 0, 0], ["Bi", "2b", 0, 0, 0.5], ["Hg", "4d", 0, 0.5, 0.25], ["S", "8i", 0.2286, 0.2286, 0.125]], "relaxed_in": "r²SCAN+rVV10", "starting_structure": "a calculated one from the Alexandria database"}, "values": {"sites": {"Li": {"Vzz_1e21_V_per_m2": -0.025, "asymmetry": 0.0, "isotope": "7Li", "quadrupole_coupling_size_MHz": 0.024, "highest_NQR_line_MHz": 0.012}, "Bi": {"Vzz_1e21_V_per_m2": 2.04, "asymmetry": 0.0, "Vzz_axis": "along c", "isotope": "209Bi", "quadrupole_coupling_size_MHz": 20.9, "highest_NQR_line_MHz": 3.48}, "Hg": {"Vzz_1e21_V_per_m2": 0.48, "asymmetry": 0.0, "isotope": "201Hg", "quadrupole_coupling_size_MHz": 4.51, "highest_NQR_line_MHz": 2.26}, "S": {"Vzz_1e21_V_per_m2": -6.79, "asymmetry": 0.2, "isotope": "33S", "quadrupole_coupling_size_MHz": 11.4, "highest_NQR_line_MHz": 5.73}}}, "ground_state": {"method": "r²SCAN+rVV10", "program": "dft", "energy_above_hull_meV_per_atom": 108, "magnetic_order": "none"}, "notes_on_the_results": {"notes": ["The gradients are for atoms at rest. Vzz is the tensor's principal value of largest size. A coupling is the size of eQVzz/h, for the isotope's tabulated quadrupole moment Q (Stone, IAEA, INDC(NDS)-0833, 2021, and for Bi arXiv:2503.19488).", "By Löwdin's projections in the DFT code, Bi's p orbital along the axis of Vzz holds 0.73 electrons, and the two across it 0.72 each on average. These counts move charge from anions to cations, so they compare only between sites with like neighbours, and to about 0.03 electron. In our tests an imbalance of under 0.2 electron followed the gradient poorly."]}, "run_times": {"this_property": ["r²SCAN+rVV10 single point with electric field gradients (8 atoms, 200 k-points): 28 s on 4 vCPUs (Intel Xeon).", "r²SCAN+rVV10 single point (8 atoms, 200 k-points): 14 s on 4 vCPUs (AMD EPYC).", "Together these used 2.8 vCPU-minutes."]}}